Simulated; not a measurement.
{"formula": "W3MoTe4Se4", "space_group": "P3m1", "property": "band gap", "method": {"name": "HSE06, without phonons or spin–orbit coupling, but for the values that name the coupling", "program": "dft"}, "notes": ["The change that spin–orbit coupling makes to the gap is from HSE06 made self-consistent with it.", "In our tests on 16 gaps under 4 eV, HSE06 with the coupling was 0.2 eV narrower than measured on average, and it can be 1 eV narrower in an ionic crystal."], "values": {"band_gap_eV": 0.9, "gap_type": "direct", "valence_top_at": "K", "conduction_bottom_at": "K", "least_direct_gap_eV": 0.9, "band_gap_with_spin_orbit_eV": 0.59, "least_direct_gap_with_spin_orbit_eV": 0.59}, "structure": {"cell": {"a": 3.412, "c": 27.417}, "sites": [["W", "1a", 0, 0, 0], ["W", "1a", 0, 0, 0.4862], ["W", "1b", "1/3", "2/3", 0.2363], ["Mo", "1b", "1/3", "2/3", 0.75], ["Te", "1a", 0, 0, 0.6828], ["Te", "1a", 0, 0, 0.8173], ["Te", "1b", "1/3", "2/3", 0.4187], ["Te", "1b", "1/3", "2/3", 0.5537], ["Se", "1a", 0, 0, 0.1769], ["Se", "1a", 0, 0, 0.2956], ["Se", "1b", "1/3", "2/3", 0.0593], ["Se", "1b", "1/3", "2/3", 0.9406]], "relaxed_in": "r²SCAN+rVV10", "starting_structure": "a calculated one from the Alexandria database"}, "ground_state": {"method": "r²SCAN+rVV10", "program": "dft", "energy_above_hull_meV_per_atom": 42, "band_gap_eV": 0.63, "band_gap_with_spin_orbit_eV": 0.4, "magnetic_order": "none"}, "notes_on_the_results": {"on_the_method": {"known_error": "In our tests on 27 semiconductors to which it gave under 1 eV, HSE06 missed the measured gap by 0.2 eV on average."}}, "run_times": {"this_property": ["HSE06 single point with band energies, 2 runs (12 atoms): 34 s (25 k-points, bands at 1 k-point) and 76 s (64 k-points, bands at 5 k-points) on 16 vCPUs (AMD EPYC).", "HSE06 single point (12 atoms, 64 k-points): 73 s on 16 vCPUs (AMD EPYC).", "HSE06+SOC single point with band energies (12 atoms, 25 k-points, bands at 1 k-point): 2.6 min on 32 vCPUs (AMD EPYC).", "Together these used 2.2 vCPU-hours."]}}